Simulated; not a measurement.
{"formula": "UPt5", "space_group": "F-43m", "property": "Bader charges", "method": {"name": "r²SCAN, with Bader's analysis of the density", "program": "our DFT code", "known_error": "In our tests on over 100 crystals, our DFT code's and VASP's mean charges of an element differed by 0.01 e in the median, and by about 0.3 e at most, in perchlorates, where our DFT code's match a calculation with all the electrons."}, "notes": ["Sites are numbered by element in the order of the structure's list, and are given only where an element's atoms differ by 0.05 e or more.", "A Bader charge is not an oxidation state: in a salt it's usually smaller, and in an alloy it also counts how the atoms share the space.", "Our own script averages the atoms' charges, and gives any maximum of the density on a bond between two like atoms of a non-metal or metalloid to those atoms.", "Electrons between the atoms, as in an electride, count as an atom's unless the density has a maximum there.", "The values leave out spin–orbit coupling.", "The remaining notes are on the crystal's structure and ground state.", "A partly filled 5f shell has several states in r²SCAN, and a calculation can end in one that is up to 0.1 eV per atom above the lowest, with another gap and another ranking of the magnetic orders. In our tests, r²SCAN's volumes for metals with moments on uranium ran from 4% too small to 7% too large.", "DFT can miss strong correlation in the 5f bands of uranium, so the real states at the Fermi level may be quite different.", "r²SCAN can give a metal moments that are too large, or that the real one lacks, and can choose the wrong order."], "caution": "The crystal's structure or ground state is in some doubt; see the notes after the results.", "structure": {"cell": {"a": 7.476}, "sites": [["U", "4a", 0, 0, 0], ["Pt", "4c", 0.25, 0.25, 0.25], ["Pt", "16e", 0.6245, 0.6245, 0.6245]], "relaxed_in": "r²SCAN", "starting_structure": "a calculated one from the Materials Project"}, "values": {"mean_charges_e": {"U": 1.94, "Pt": -0.39}, "charges_of_unlike_sites_e": {"Pt1": -0.43, "Pt2": -0.38}, "mean_basin_volumes_Å3": {"U": 17.9, "Pt": 17.3}}, "ground_state": {"method": "r²SCAN", "program": "our DFT code", "energy_above_hull_meV_per_atom": 0, "magnetic_order": "antiferromagnetic", "kind_of_order_is_decided_in_this_method": false}, "notes_on_the_results": {"notes": ["The remaining notes are on the crystal's structure and ground state.", "The ground state's moments on uranium are the spins alone, without the orbital moments that spin–orbit coupling brings. The real moments on uranium, and their order, may be quite different, and in many such metals they vanish.", "The magnetic order is undecided, since the states that were compared may fill their orbitals differently."]}, "run_times": {"this_property": ["Our DFT code, r²SCAN single point with Bader charges (24 atoms, 256 k-points, spin-polarised): 13 min on 16 vCPUs (Intel Xeon)."]}}